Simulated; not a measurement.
{"formula": "CaLa2MoO6", "space_group": "P2_1/c", "property": "electric field gradients and quadrupole couplings", "method": {"name": "r²SCAN+U (U = 2.7 eV on Mo)", "program": "dft", "known_error": "In our tests on 74 crystals, none a known magnet or with a U, 83 quadrupole couplings lay typically 10% from the measured ones, but small ones can be far off, and in four salts with nearly degenerate d orbitals Fe's Mössbauer splittings were mostly 1.6 to 3 times too large."}, "notes": ["The gradients are for atoms at rest. Vzz is the tensor's principal value of largest size. A coupling is the size of eQVzz/h, for the isotope's tabulated quadrupole moment Q (Stone, IAEA, INDC(NDS)-0833, 2021). A site's number counts its element's sites in the structure's order.", "The gradients are those of the magnetic state, whose order, uneven filling of the orbitals or slight distortion can give a site a gradient or an asymmetry that the structure's symmetry forbids. Where it makes a site's atoms differ, the largest is given. An NQR line leaves out the hyperfine field of that order, which would split it.", "The remaining notes are on the crystal's structure and ground state.", "The gap in r²SCAN+U may be too narrow, but a U on Mo or W can also open a gap in a crystal that is really a metal.", "r²SCAN+U can choose the wrong magnetic order, or give one to a crystal that really has none."], "caution": "Some of these results are doubtful; see the notes after them.", "values": {"sites": {"Ca": {"Vzz_1e21_V_per_m2": -1.88, "asymmetry": 0.34, "isotope": "43Ca", "quadrupole_coupling_size_MHz": 1.86, "highest_NQR_line_MHz": 0.394}, "La": {"Vzz_1e21_V_per_m2": -12.9, "asymmetry": 0.33, "Vzz_axis": "at 33° to its shortest bond (to O)", "isotope": "139La", "quadrupole_coupling_size_MHz": 64.4, "highest_NQR_line_MHz": 13.7}, "Mo": {"Vzz_1e21_V_per_m2": -14.0, "asymmetry": 0.12, "isotope": "95Mo", "quadrupole_coupling_size_MHz": 7.46, "highest_NQR_line_MHz": 2.23}, "O1": {"Vzz_1e21_V_per_m2": -1.94, "asymmetry": 0.96, "isotope": "17O", "quadrupole_coupling_size_MHz": 1.2, "highest_NQR_line_MHz": 0.319}, "O2": {"Vzz_1e21_V_per_m2": -2.99, "asymmetry": 0.62, "isotope": "17O", "quadrupole_coupling_size_MHz": 1.85, "highest_NQR_line_MHz": 0.522}, "O3": {"Vzz_1e21_V_per_m2": 1.92, "asymmetry": 0.93, "isotope": "17O", "quadrupole_coupling_size_MHz": 1.19, "highest_NQR_line_MHz": 0.318}}}, "structure": {"cell": {"a": 5.756, "b": 5.966, "c": 10.032, "beta": 125.34}, "sites": [["Ca", "2a", 0, 0, 0], ["La", "4e", 0.2649, 0.0548, 0.7468], ["Mo", "2d", 0.5, 0, 0.5], ["O", "4e", 0.1531, 0.044, 0.2675], ["O", "4e", 0.2628, 0.6866, 0.0585], ["O", "4e", 0.386, 0.2179, 0.0636]], "relaxed_in": "r²SCAN+U (U = 2.7 eV on Mo)", "starting_structure": "a calculated one from the Alexandria database"}, "ground_state": {"method": "r²SCAN+U", "program": "dft", "energy_above_hull_meV_per_atom": 1, "magnetic_order": "antiferromagnetic"}, "notes_on_the_results": {"notes": ["Where the asymmetry is near 1, Vzz's sign and axis say little.", "The remaining notes are on the crystal's structure and ground state.", "The electrons with a U may settle in several states, and this is the lowest that a search found in this cell."]}, "run_times": {"this_property": ["r²SCAN+U single point with electric field gradients (40 atoms, 80 k-points, spin-polarised): 2.2 min on 16 vCPUs (AMD EPYC)."]}}